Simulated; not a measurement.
{"formula": "La2Ni9Si", "space_group": "Cmmm", "property": "relaxed structure and formation energy", "method": {"name": "r²SCAN", "program": "dft", "known_error": "On magnetic metals in our tests, it missed measured formation enthalpies by 0.08 eV per atom and volumes by 2% on average. Its competing phases and elements may have used any of our builds. Put on one zero, their energies agreed within 0.13 meV per atom in nine of ten, but about one magnetic run in fifty ended in another state."}, "notes": ["A learned potential took the relaxation's first steps, and DFT finished it. No distortion of lower symmetry was looked for, except any that an order of spins or orbitals brings, so the crystal may be unstable against one.", "The hull is built from a list of measured and predicted phases of these elements, in the same method. Most of those were relaxed by a learned potential and then loosely by DFT, which in a few left the potential's cell as it was.", "In our tests the cohesive energies of 22 transition metals missed by 0.4 eV per atom on average, and a compound carries its elements' errors in proportion.", "The states at the Fermi level are averaged over about 0.1 eV.", "A label such as Ni1 counts that element's sites, in the structure's order.", "The formation energy is relative to double hcp La, ferromagnetic fcc Ni and diamond Si.", "Our list of phases has no other structure of this formula, so none was compared."], "caution": "Some of these results are doubtful; see the notes after them.", "values": {"formation_energy_eV_per_atom": -0.367, "energy_above_hull_meV_per_atom": 2, "cohesive_energy_eV_per_atom": 4.9, "band_gap_eV": 0.0, "states_at_fermi_level_per_eV_per_atom": 0.69, "unenhanced_sommerfeld_coefficient_mJ_per_K2_per_mol_of_atoms": 1.62, "density_g_per_cm3": 8.24, "volume_Å3_per_atom": 14.01, "magnetic_order": "ferromagnetic", "kind_of_order_is_decided_in_this_method": true, "net_moment_μB_per_formula_unit": 1.44, "dimensions_of_bonding": 3, "is_polar": false, "nearest_neighbours_Å": {"Ni–Si": 2.38, "Ni–Ni": 2.4, "La–Ni": 2.84}, "neighbours": {"La": "16 Ni at 2.84 to 3.19 Å, 2 Si at 3.27 Å and 1 La at 3.80 Å", "Ni1": "8 Ni (4 at 2.40 and 4 at 2.45 Å) and 4 La at 3.18 Å [icosahedron]", "Ni2": "8 Ni (2 at 2.45, 4 at 2.47 and 2 at 2.54 Å) and 4 La at 3.10 Å [icosahedron]", "Ni3": "2 Si at 2.45 Å, 6 Ni (4 at 2.45 and 2 at 2.54 Å) and 4 La at 3.19 Å", "Ni4": "1 Si at 2.38 Å, 8 Ni at 2.40 to 2.95 Å and 3 La (1 at 2.84 and 2 at 2.88 Å)", "Si": "8 Ni (4 at 2.38 and 4 at 2.45 Å) and 4 La at 3.27 Å [icosahedron]"}, "lowest_mixture_of_other_formulas": [{"formula": "LaNi5", "space_group": "P6/mmm", "share_of_atoms": 0.5, "formation_energy_eV_per_atom": -0.235, "structure_is_from": "the Materials Project"}, {"formula": "LaNi4Si", "space_group": "Cmmm", "share_of_atoms": 0.5, "formation_energy_eV_per_atom": -0.503, "structure_is_from": "the Materials Project"}], "energy_above_that_mixture_meV_per_atom": 2}, "structure": {"cell": {"a": 5.088, "b": 8.367, "c": 7.898}, "sites": [["La", "4k", 0, 0, 0.2407], ["Ni", "2b", 0.5, 0, 0], ["Ni", "4e", 0.25, 0.25, 0], ["Ni", "4f", 0.25, 0.25, 0.5], ["Ni", "8n", 0, 0.339, 0.2517], ["Si", "2c", 0.5, 0, 0.5]], "relaxed_in": "r²SCAN", "before_relaxation": {"source": "a guess, made by putting other elements into another crystal's structure, and relaxing or resizing it with learned potentials", "space_group": "Cmmm", "cell": {"a": 5.095, "b": 8.345, "c": 7.894}, "sites": [["La", "4k", 0, 0, 0.2408], ["Ni", "2b", 0.5, 0, 0], ["Ni", "4e", 0.25, 0.25, 0], ["Ni", "4f", 0.25, 0.25, 0.5], ["Ni", "8n", 0, 0.34, 0.2527], ["Si", "2c", 0.5, 0, 0.5]]}}, "notes_on_the_results": {"notes": ["The relaxed crystal is itself among the listed phases, one built by analogy with a form of La₂Ni₉Al.", "DFT often gives a metal weak moments that the real one lacks, so this one's may not be real."]}, "run_times": {"relaxation_and_ground_state": ["The learned potential PET-OMat, first guess at the structure, which DFT may not use (12 atoms): 9 s on 4 vCPUs (Intel Xeon).", "r²SCAN single point, 7 runs (12 atoms): from 14 s (48 k-points, spin-polarised) to 25 s (180 k-points, spin-polarised, light settings) on 4 vCPUs (AMD EPYC), summing to 2.4 min.", "r²SCAN single point, 3 runs (12 atoms): from 15 s (600 k-points) to 24 s (600 k-points, spin-polarised) on 16 vCPUs (AMD EPYC), summing to 56 s.", "r²SCAN relaxation (12 atoms, 256 k-points, spin-polarised, 5 steps): 26 s on 16 vCPUs (AMD EPYC).", "r²SCAN single point with band energies (12 atoms, 600 k-points, bands at 244 k-points, spin-polarised): 39 s on 16 vCPUs (AMD EPYC).", "Together these used 43 vCPU-minutes."]}}